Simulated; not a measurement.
{"formula": "V6O7F5", "space_group": "Pm", "property": "Bader charges", "method": {"name": "r²SCAN+U (U = 1 eV on V), with Bader's analysis of the density", "program": "our DFT code", "known_error": "In our tests on over 100 crystals, our DFT code's and VASP's mean charges of an element differed by 0.01 e in the median, and by about 0.3 e at most, in perchlorates, where our DFT code's match a calculation with all the electrons."}, "notes": ["Sites are numbered by element in the order of the structure's list, and are given only where an element's atoms differ by 0.05 e or more.", "A Bader charge is not an oxidation state: in a salt it's usually smaller, and in an alloy it also counts how the atoms share the space.", "Our own script averages the atoms' charges, and gives any maximum of the density on a bond between two like atoms of a non-metal or metalloid to those atoms.", "Electrons between the atoms, as in an electride, count as an atom's unless the density has a maximum there.", "The remaining notes are on the crystal's structure and ground state.", "r²SCAN+U can choose the wrong magnetic order, or give one to a crystal that really has none."], "caution": "The crystal's structure or ground state is in some doubt; see the notes after the results.", "values": {"mean_charges_e": {"V": 2.04, "O": -1.19, "F": -0.78}, "charges_of_unlike_sites_e": {"V1": 2.02, "V2": 2.1, "V3": 2.02, "V4": 2.05}, "mean_basin_volumes_Å3": {"V": 7.9, "O": 12.6, "F": 11.6}}, "structure": {"cell": {"a": 4.601, "b": 9.134, "c": 4.605, "beta": 92.67}, "sites": [["V", "1a", 0, 0, 0], ["V", "1b", 0.4518, 0.5, 0.4853], ["V", "2c", 0.4268, 0.1767, 0.5083], ["V", "2c", 0.9608, 0.3263, 0.9787], ["O", "1a", 0.2664, 0, 0.3102], ["O", "2c", 0.1481, 0.1676, 0.7983], ["O", "2c", 0.2446, 0.3407, 0.2871], ["O", "2c", 0.6497, 0.3388, 0.6871], ["F", "1a", 0.6494, 0, 0.715], ["F", "1b", 0.1497, 0.5, 0.7879], ["F", "1b", 0.7536, 0.5, 0.1755], ["F", "2c", 0.755, 0.1648, 0.1962]], "relaxed_in": "r²SCAN+U (U = 1 eV on V)", "starting_structure": "a calculated one from the Materials Project"}, "ground_state": {"method": "r²SCAN+U", "program": "our DFT code", "energy_above_hull_meV_per_atom": 26, "magnetic_order": "ferromagnetic"}, "notes_on_the_results": {"notes": ["The remaining notes are on the crystal's structure and ground state.", "The crystal comes out as a metal with its U, which suits insulators: a U favours moments, and an order of charges or orbitals that would open a gap can be missed."]}, "run_times": {"this_property": ["Our DFT code, r²SCAN+U single point with Bader charges (18 atoms, 504 k-points, spin-polarised): 3.0 min on 16 vCPUs (Intel Xeon)."]}}